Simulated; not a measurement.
{"series": "Permittivity and gap: perovskite LaLuO₃, as a (110) film under biaxial strain", "what_changes": "the strain", "about": "These values are gathered from the members' own records, and the series may have further members that aren't given here. A pair of members is compared in the methods that have both. The methods disagree on it if two put it in opposite orders, each by more than any stated margin, and it's otherwise too close to tell if one is within that margin. Signs are counted likewise. A percentage is null where the mean size is within the margin. Agreement between methods doesn't show that they're right.", "quantities": [{"quantity": "1000 over the static permittivity normal to the film", "methods_and_checks": ["DFT in VASP at 0 K, in small ordered cells, from structures that the learned potential PET-MAD proposed. Each functional has its own relaxations. A ferroelectric cell's permittivity is that of one frozen domain. So a dopant or strain that makes it more polar can lower it here, and yet raise it at room temperature, by bringing the Curie point nearer. No such permittivity has a check against measurements. Of the checks against measurements that bear on such cells, r²SCAN+rVV10 passed 2 and missed 1, as the members' records say."], "members": [{"member": "−2%", "r²SCAN+rVV10": 39.5, "PBEsol": 38.3, "LDA": 40.5}, {"member": "0%", "r²SCAN+rVV10": 32.2, "PBEsol": 29.5, "LDA": 31.8}, {"member": "+2%", "r²SCAN+rVV10": 34.6, "PBEsol": 33.7, "LDA": 35.3}], "agreement": {"margin": 0.5, "all methods": {"on_each_member's_sign": {"agree": 3, "disagree": 0}, "on_each_pair's_order": {"agree": 3, "disagree": 0}}, "PBEsol against r²SCAN+rVV10": {"on_each_member's_sign": {"agree": 3, "disagree": 0}, "on_each_pair's_order": {"agree": 3, "disagree": 0}, "mean_difference": -1.6, "mean_absolute_difference_as_percent_of_the_mean_size": 4.5, "mean_absolute_difference_in_changes_between_members_as_percent_of_their_mean_size": 24.7}, "LDA against r²SCAN+rVV10": {"on_each_member's_sign": {"agree": 3, "disagree": 0}, "on_each_pair's_order": {"agree": 3, "disagree": 0}, "mean_difference": 0.433, "mean_absolute_difference_as_percent_of_the_mean_size": 2.0, "mean_absolute_difference_in_changes_between_members_as_percent_of_their_mean_size": 19.2}}}, {"quantity": "1000 over the mean static permittivity", "methods_and_checks": ["DFT in VASP at 0 K, in small ordered cells, from structures that the learned potential PET-MAD proposed. Each functional has its own relaxations. A ferroelectric cell's permittivity is that of one frozen domain. So a dopant or strain that makes it more polar can lower it here, and yet raise it at room temperature, by bringing the Curie point nearer. No such permittivity has a check against measurements. Of the checks against measurements that bear on such cells, r²SCAN+rVV10 passed 2 and missed 1, as the members' records say."], "members": [{"member": "−2%", "r²SCAN+rVV10": 36.9, "PBEsol": 34.2, "LDA": 36.5}, {"member": "0%", "r²SCAN+rVV10": 33.5, "PBEsol": 31.3, "LDA": 33.5}, {"member": "+2%", "r²SCAN+rVV10": 33.6, "PBEsol": 32.4, "LDA": 34.1}], "agreement": {"margin": 0.5, "all methods": {"on_each_member's_sign": {"agree": 3, "disagree": 0}, "on_each_pair's_order": {"agree": 2, "disagree": 0, "too_close_to_tell": 1}}, "PBEsol against r²SCAN+rVV10": {"on_each_member's_sign": {"agree": 3, "disagree": 0}, "on_each_pair's_order": {"agree": 2, "disagree": 0, "too_close_to_tell": 1}, "mean_difference": -2.03, "mean_absolute_difference_as_percent_of_the_mean_size": 5.9, "mean_absolute_difference_in_changes_between_members_as_percent_of_their_mean_size": 44.1}, "LDA against r²SCAN+rVV10": {"on_each_member's_sign": {"agree": 3, "disagree": 0}, "on_each_pair's_order": {"agree": 2, "disagree": 0, "too_close_to_tell": 1}, "mean_difference": 0.0333, "mean_absolute_difference_as_percent_of_the_mean_size": 0.9, "mean_absolute_difference_in_changes_between_members_as_percent_of_their_mean_size": 26.5}}}, {"quantity": "the permittivity between fields of ±1 MV/cm normal to the film", "methods_and_checks": ["DFT in VASP at 0 K, in small ordered cells, from structures that the learned potential PET-MAD proposed. Each functional has its own relaxations. For such cells it has no check against measurements."], "members": [{"member": "−2%", "r²SCAN+rVV10": 25.3, "PBEsol": 26.4, "LDA": 24.7}, {"member": "0%", "r²SCAN+rVV10": 31.0, "PBEsol": 34.0, "LDA": 31.6}, {"member": "+2%", "r²SCAN+rVV10": 29.1, "PBEsol": 29.9, "LDA": 28.4}], "agreement": {"margin": 0.9, "all methods": {"on_each_member's_sign": {"agree": 3, "disagree": 0}, "on_each_pair's_order": {"agree": 3, "disagree": 0}}, "PBEsol against r²SCAN+rVV10": {"on_each_member's_sign": {"agree": 3, "disagree": 0}, "on_each_pair's_order": {"agree": 3, "disagree": 0}, "mean_difference": 1.63, "mean_absolute_difference_as_percent_of_the_mean_size": 5.7, "mean_absolute_difference_in_changes_between_members_as_percent_of_their_mean_size": 38.6}, "LDA against r²SCAN+rVV10": {"on_each_member's_sign": {"agree": 3, "disagree": 0}, "on_each_pair's_order": {"agree": 3, "disagree": 0}, "mean_difference": -0.233, "mean_absolute_difference_as_percent_of_the_mean_size": 2.2, "mean_absolute_difference_in_changes_between_members_as_percent_of_their_mean_size": 22.8}}}, {"quantity": "the gap, in eV", "methods_and_checks": ["DFT in VASP at 0 K, in small ordered cells, from structures that the learned potential PET-MAD proposed. Each functional has its own relaxations, but for the hybrids and any G₀W₀, which are on the r²SCAN+rVV10 structures. Of the checks against measurements that bear on such cells, HSE06 passed 1 and missed none, as the members' records say."], "members": [{"member": "−2%", "r²SCAN+rVV10": 5.1, "PBEsol": 4.48, "LDA": 4.42, "HSE06": 6.54, "dielectric-dependent hybrid": 6.93}, {"member": "0%", "r²SCAN+rVV10": 5.12, "PBEsol": 4.51, "LDA": 4.45, "HSE06": 6.55, "dielectric-dependent hybrid": 6.94}, {"member": "+2%", "r²SCAN+rVV10": 5.12, "PBEsol": 4.51, "LDA": 4.45, "HSE06": 6.62, "dielectric-dependent hybrid": 7.01}], "agreement": {"margin": 0.02, "all methods": {"on_each_member's_sign": {"agree": 3, "disagree": 0}, "on_each_pair's_order": {"agree": 0, "disagree": 0, "too_close_to_tell": 3}}, "PBEsol against r²SCAN+rVV10": {"on_each_member's_sign": {"agree": 3, "disagree": 0}, "on_each_pair's_order": {"agree": 0, "disagree": 0, "too_close_to_tell": 3}, "mean_difference": -0.613, "mean_absolute_difference_as_percent_of_the_mean_size": 12.0, "mean_absolute_difference_in_changes_between_members_as_percent_of_their_mean_size": null}, "LDA against r²SCAN+rVV10": {"on_each_member's_sign": {"agree": 3, "disagree": 0}, "on_each_pair's_order": {"agree": 0, "disagree": 0, "too_close_to_tell": 3}, "mean_difference": -0.673, "mean_absolute_difference_as_percent_of_the_mean_size": 13.2, "mean_absolute_difference_in_changes_between_members_as_percent_of_their_mean_size": null}, "HSE06 against r²SCAN+rVV10": {"on_each_member's_sign": {"agree": 3, "disagree": 0}, "on_each_pair's_order": {"agree": 0, "disagree": 0, "too_close_to_tell": 3}, "mean_difference": 1.46, "mean_absolute_difference_as_percent_of_the_mean_size": 28.5, "mean_absolute_difference_in_changes_between_members_as_percent_of_their_mean_size": null}, "dielectric-dependent hybrid against r²SCAN+rVV10": {"on_each_member's_sign": {"agree": 3, "disagree": 0}, "on_each_pair's_order": {"agree": 0, "disagree": 0, "too_close_to_tell": 3}, "mean_difference": 1.85, "mean_absolute_difference_as_percent_of_the_mean_size": 36.1, "mean_absolute_difference_in_changes_between_members_as_percent_of_their_mean_size": null}}}]}